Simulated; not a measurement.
{"formula": "Sn(SeO3)2", "space_group": "P2_1/c", "property": "point defect", "of": {"defect": "O vacancy", "site": ["O", "4e", 0.2782, 0.1567, 0.1984]}, "method": {"name": "DD-RSH-CAM supercell at one k-point, with the atoms held where r²SCAN left them after a search in PBEsol, and corrected for its size", "program": "VASP 6.6.1, with our DFT code for the band gap and the permittivities, and pydefect 0.10.1 for the correction", "known_error": "Seven anion vacancies' levels were 0.2 eV from measured ones on average."}, "notes": ["In our tests on nine oxides of Zn, Cd or main-group metals, DD-RSH-CAM's gap was always wider than the measured one, by 0.7 eV on average. So this gap may be too wide, and levels may lie nearer one edge or both than is given.", "The remaining notes are on the crystal's structure and ground state.", "The gap in r²SCAN is typically 20 to 30% too narrow, by our tests."], "caution": "Some of these results are doubtful; see the notes after them.", "values": {"host_band_gap_eV": 6.74, "stable_charges": [2, 1, 0, -2], "further_charges_may_be_stable": true, "transition_levels": [{"charges": "+2/+1", "above_valence_band_eV": 2.73, "below_conduction_band_eV": 4.02}, {"charges": "+1/0", "above_valence_band_eV": 3.47, "below_conduction_band_eV": 3.27}, {"charges": "0/-2", "above_valence_band_eV": 5.03, "below_conduction_band_eV": 1.71}]}, "structure": {"cell": {"a": 4.811, "b": 8.594, "c": 7.036, "beta": 111.43}, "sites": [["Sn", "2a", 0, 0, 0], ["Se", "4e", 0.3616, 0.1509, 0.6883], ["O", "4e", 0.0827, 0.0646, 0.7433], ["O", "4e", 0.2782, 0.1567, 0.1984], ["O", "4e", 0.3493, 0.6538, 0.5794]], "relaxed_in": "r²SCAN", "starting_structure": "a calculated one from the Materials Project"}, "ground_state": {"method": "r²SCAN", "program": "our DFT code", "energy_above_hull_meV_per_atom": 0, "magnetic_order": "none"}, "notes_on_the_results": {"notes": ["Charges from +2 to −2 were calculated, in a supercell of 54 atoms whose images lie 9.6 Å apart. There, at one mean-value k-point, away from Γ, VASP relaxed 16 defect structures with PBEsol, and then, with r²SCAN, the best at each charge that the defect held. A relaxation stops, often at its first step in the second functional, once it is predicted to gain under 4 meV more in the first or 8 meV in the second, and that gain is counted. One that runs out of steps may have up to 50 meV left. The size correction (after Kumagai and Oba) uses a static permittivity of 5.3 to 12.5 by axis. Of two sites it is on the one that is lowest at a charge of +2, by 0.01 eV in PBEsol. Its other charges were started only there, and on another site its levels may differ.", "VASP then ran DD-RSH-CAM on five of the defect's structures and on the perfect cell, with the atoms held. Those are the states that were stable in r²SCAN or might become so, and the hybrid hasn't tested any other charge. The valence-band top is the perfect cell's highest level, moved by r²SCAN's step from its k-point to the true top, and the gap of 6.7 eV is DD-RSH-CAM's by our DFT code. These values leave out spin–orbit coupling, which hardly changes the ground state's gap. DD-RSH-CAM's share of exact exchange falls from 100% at short range to 30% at long range, which is the inverse of the crystal's electronic permittivity, and is half way between at 0.4 Å.", "As the Fermi level rises through the gap, the defect's charge goes from +2 to +1, then 0, then −2. (+2/+1) lies 2.73 eV above the valence-band top and 4.02 eV below the conduction-band bottom. (+1/0) lies 3.47 eV above the valence-band top and 3.27 eV below the conduction-band bottom. (0/−2) lies 5.03 eV above the valence-band top and 1.71 eV below the conduction-band bottom. It takes more than one electron at once, but there the charge −1 lies 0.00 eV higher, so near that a negative U isn't shown.", "Counting from the valence-band top, the study from r²SCAN's energies, in HSE06's gap of 5.0 eV, has (+2/+1) at 1.75 eV; (+1/0) at 2.09 eV; (0/−1) at 3.83 eV; (−1/−2) at 3.97 eV. That puts (+2/+1) 3.20 eV, (+1/0) 2.86 eV, (0/−1) 1.12 eV and (−1/−2) 0.98 eV below HSE06's conduction-band bottom.", "At a charge of +2, its nearest Se (at first 1.71 Å away) moves about 0.95 Å outwards, and its nearest Sn (at first 2.05 Å away) moves about 0.25 Å outwards. At a charge of +1, with one unpaired electron and 81% of the atoms' spin on one Se and one O, its nearest Se (at first 1.71 Å away) moves about 0.1 Å outwards, and its nearest Sn (at first 2.05 Å away) moves about 0.2 Å outwards. At a charge of 0, its nearest Se (at first 1.71 Å away) moves about 0.2 Å inwards, and its nearest Sn (at first 2.05 Å away) moves about 0.15 Å inwards. At a charge of −2, its nearest Se (at first 1.71 Å away) moves about 0.3 Å outwards, and its nearest Sn (at first 2.05 Å away) moves about 0.3 Å inwards.", "At a charge of 0, DD-RSH-CAM leaves a force of 1.4 eV/Å, net of any in the perfect cell, on an atom, so that state might gain up to some tenths of an eV by relaxing.", "It didn't settle on every site, so a lower one may have been missed.", "Another form of this crystal is 3 meV per atom lower, so this one may be unstable to a distortion that this supercell can't hold."]}, "run_times": {"this_property": ["Our DFT code, r²SCAN DFPT permittivity and Born charges with their ground state (18 atoms, 40 k-points, further k-points of its own for the field's response): 23 s on 16 vCPUs (Intel Xeon).", "Our DFT code, RPA@r²SCAN dielectric matrix at one q-point with its ground state (18 atoms, 3 k-points, 1,130 empty bands, 150 eV screening cutoff): 25 s on 16 vCPUs (AMD EPYC).", "Our DFT code, DD-RSH-CAM single point (18 atoms, 24 k-points): 46 s on 16 vCPUs (AMD EPYC).", "Our DFT code, DD-RSH-CAM's screened stand-in single point with band energies (18 atoms, 24 k-points, bands at 2 k-points): 66 s on 16 vCPUs (AMD EPYC).", "Our DFT code, r²SCAN single point (18 atoms, 40 k-points): 13 s on 4 vCPUs (AMD EPYC).", "Our DFT code, HSE06 single point with band energies (18 atoms, 24 k-points, bands at 2 k-points): 61 s on 16 vCPUs (AMD EPYC).", "Our DFT code, r²SCAN single point with band energies (18 atoms, 72 k-points, bands at 4 k-points): 25 s on 4 vCPUs (AMD EPYC).", "Our DFT code, r²SCAN DFPT Γ-point phonons, permittivity and Born charges with their ground state (18 atoms, 40 k-points, further k-points of its own for the field's response): 45 s on 16 vCPUs (AMD EPYC).", "pydefect, finite-size charge corrections, 20 runs: 2 to 3 s each on 4 vCPUs, summing to 44 s.", "Its runs, timed or not, include those on the perfect crystal, and the semilocal search for the defect's structures."]}}